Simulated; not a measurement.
{"stack_from_the_bottom_up": "W(110) | about 3 O atoms per nm² | Cu(111)", "subject": "The electrical resistance and the adhesion of a join that holds foreign atoms, such as an etch, a precursor or the air leaves, as at the floor of a via in a chip's wiring.", "series": ["W(110) | about 3 O atoms per nm² | another conductor (what changes is that conductor, and with it the match of the lattices)", "Cu(111) | about 3 O atoms per nm² | another conductor (what changes is that conductor, and with it the match of the lattices)", "O between W(110) and Cu(111) (what changes is its amount)"], "method": {"structure": "Plane-wave PAW r²SCAN in our DFT code, at 0 K, with a smooth cutoff centred on 540 eV and no spin–orbit coupling. The slab has 158 atoms and 100 Å², with vacuum beyond it and a dipole correction. Its crystals share one plane lattice, at which each bulk was relaxed along the normal. Each lead's outer planes keep that bulk's spacing, and the upper ones move as one block. The rest was relaxed with 10 k-points in the plane and 0.2 eV of Gaussian smearing, without spin.", "search": "The learned potentials PET-MAD-XS and PET-MAD proposed forms, in 1,755 relaxations and short anneals. Those varied each crystal's translation and twin, the foreign atoms' places, and the number of each lead's atoms at its face (by whole formula units), which come from or go to its bulk. 3 of 4 independent searches ended within 0.01 J/m² of PET-MAD's lowest. r²SCAN relaxed 13 forms, and the lowest that kept both leads' crystals whole is given. The faces, their orientation and the repeat were chosen, and the foreign atoms were kept at the join and from forming a gas's molecules, so their loss wasn't tried.", "resistance": "Landauer transmission at zero bias between two semi-infinite perfect crystals, from plane-wave PAW DFT in our DFT code, in r²SCAN, PBEsol, LAK (the meta-GGA of Lebeda, Aschebrock and Kümmel) and PBEsol+SOC (with spin–orbit coupling), all on one structure. The junction's potential comes from a slab of 318 atoms, with about 15 Å or more of each crystal, k-points that span 38 Å or more, a Gaussian smearing of 0.1 eV and no search for lower electronic states. Each crystal's potential comes from a bulk run of its own. The plane waves fade out smoothly around 540 eV in r²SCAN, 510 eV in PBEsol, 570 eV in LAK and 510 eV in PBEsol+SOC. The conductance per area, G, is averaged over the electrons' energies at 300 K, with the atoms at rest, and is summed over 62 inequivalent k-points in r²SCAN, on a fixed mesh of 12×10. With G₁ and G₂ the perfect crystals' ballistic conductances, the specific resistance is 1/G − (1/G₁ + 1/G₂)/2, a formula that takes the arriving electrons' directions to be randomised. 1 fΩ m² is 10⁻¹⁵ Ω m².", "adhesion": "The work of separation is the least that was found for a cut at the join, with the foreign atoms free to take any place on either face, so a fast crack may need more. The leads' atoms only relax after each such move, though that can rebuild a face. None comes from or goes to the bulk on parting, so the faces keep any vacancies of the join. The potentials relaxed 702 partings, and r²SCAN their best 6. Those came from two independent searches, whose works agreed within 0.01 J/m². They tried other places for the foreign atoms only in cuts that ran among them or within about a plane of the nearest, though then from any depth, and only relaxed the other cuts. Since that had left out the weakest of their cuts, two more searches tried other places there too, in 630 partings. r²SCAN relaxed 4 of those, and none was over 0.01 J/m² lower. Each half keeps the stack's plane lattice, and was shaken and relaxed by r²SCAN, with no other search for reconstructions. The energies are single points with 18 k-points and 0.15 eV of smearing, extrapolated to none, each with a search for lower electronic states, which tries other magnetic orders in r²SCAN only. PBEsol and RPBE use r²SCAN's structures, scaled evenly to their own mean volume of the two leads."}, "checks_and_errors": {"resistance": "This method missed its lab check. On sharp joins of 27 pairs of elemental metals, the main method differed from the resistances measured in cold, mostly sputtered multilayers by a factor of 1.8 on average, with 16 too high, and several off by over threefold. A magnet counted by a quarter of the sum of its two spins' resistances. Without the 4 pairs that mix most in those samples the mean factor was 1.6. Where two pairs' measurements differ by over 75%, it ordered them rightly 83% of the time. Through a layer of h-BN it was many orders of magnitude under the one measurement, whose transferred sheet may not have been in clean contact. We found no usable measurement for a conducting liner, a residue or a compound's join. As a second code, SIESTA with TBtrans repeated 88 of our smaller junctions in PBEsol, on the same structures and by the same formula. Of those, 53 had a liner or residue, and 81 were drawn at random. It gave no result on 2 more. It hadn't finished 2 more. Our DFT code's whole resistance differed from SIESTA's by a median 1.9%, and by at most 17%.", "adhesion": "Works of adhesion missed our lab check, on 12 similar pairs, nearly all with Cu. Clean cells at 0 K differed from the measurements, most of which were made hot, by 99% of their size on average (10 too high).", "our_tests_of_these_stacks": "In 12 stacks, longer leads with refined k-points moved the resistance by under 4%, but by 9% through graphene. In eight, denser k-points moved the work by under 1%. The structure is far less sure. Nearly tied forms have differed twofold in resistance. In ten such joins a repeat of 1.6 to 2 times the area, with nearly the same amount, changed the resistance by a median 11% and by up to 33%. It changed the work by a median 11% and by up to 43%, except that the weakest join's doubled. Those changes include any misses of the searches. In 12 drawn at random, a search of twice the effort from another seed ended over 0.01 J/m² lower twice and higher twice, by up to 0.09 J/m² (about 4% of a typical work). ", "limits": "A join with foreign atoms is in the lowest form that was found with the conductors' faces free to rearrange, and not as a process would leave it. Leads of one conductor are aligned or twinned, so their clean join has no ordinary grain boundary and little or no resistance, whereas two conductors' has its own. The repeat is too small for wide islands. Semilocal functionals can make an oxide or a halide conduct too well."}, "layers_in_r²SCAN": {"lower W": {"crystal": "bcc", "surface_cells": 14, "principal_strains_in_the_plane_percent": [1.3, -1.1], "strain_along_the_normal_percent": 0.0}, "O": {"atoms": {"O": 3}, "atoms_per_nm2": 3.0, "range_of_their_heights_A": 0.04}, "upper Cu": {"crystal": "fcc", "surface_cells": 18, "principal_strains_in_the_plane_percent": [1.2, -1.3], "strain_along_the_normal_percent": 0.0, "least_angle_between_its_closest_rows_and_those_of_the_crystal_below_deg": 6}, "atoms_added_to_the_lower_and_the_upper_lead's_perfect_face": [0, -5]}, "resistance": {"by_method": {"r²SCAN": {"specific_resistance_fOhm_m2": 1.73, "conductance_per_fOhm_m2": 0.3569, "perfect_crystal's_ballistic_conductance_per_fOhm_m2": {"lower W": 0.806, "upper Cu": 1.12}, "percent_of_channels_reflected": {"lower W": 55.7, "upper Cu": 68.0}, "percent_that_must_reflect_for_want_of_a_channel_at_the_same_wavevector_of_this_cell": {"lower W": 4.0, "upper Cu": 31.0}, "change_in_the_resistance_on_every_other_k_point_percent": 1.4}, "PBEsol": {"specific_resistance_fOhm_m2": 1.59, "conductance_per_fOhm_m2": 0.3842, "perfect_crystal's_ballistic_conductance_per_fOhm_m2": {"lower W": 0.884, "upper Cu": 1.12}, "percent_of_channels_reflected": {"lower W": 56.5, "upper Cu": 65.6}, "percent_that_must_reflect_for_want_of_a_channel_at_the_same_wavevector_of_this_cell": {"lower W": 6.0, "upper Cu": 25.0}, "change_in_the_resistance_on_every_other_k_point_percent": 2.6}, "LAK": {"specific_resistance_fOhm_m2": 1.99, "conductance_per_fOhm_m2": 0.3171, "perfect_crystal's_ballistic_conductance_per_fOhm_m2": {"lower W": 0.7, "upper Cu": 1.12}, "percent_of_channels_reflected": {"lower W": 54.7, "upper Cu": 71.6}, "percent_that_must_reflect_for_want_of_a_channel_at_the_same_wavevector_of_this_cell": {"lower W": 1.0, "upper Cu": 38.0}, "change_in_the_resistance_on_every_other_k_point_percent": 1.8}, "PBEsol+SOC": {"specific_resistance_fOhm_m2": 1.82, "conductance_per_fOhm_m2": 0.3405, "perfect_crystal's_ballistic_conductance_per_fOhm_m2": {"lower W": 0.75, "upper Cu": 1.12}, "percent_of_channels_reflected": {"lower W": 54.6, "upper Cu": 69.5}, "percent_that_must_reflect_for_want_of_a_channel_at_the_same_wavevector_of_this_cell": {"lower W": 3.0, "upper Cu": 35.0}, "change_in_the_resistance_on_every_other_k_point_percent": -0.7}}, "range_across_methods_as_percent_of_their_mean": 22.6, "what_it_adds_to_a_via_of_10_by_10_nm_in_r²SCAN_ohm": 17.3}, "adhesion": {"the weakest cut": {"work_of_separation_J_m2": {"r²SCAN": 2.67, "PBEsol": 2.76, "RPBE": 1.84}, "O_atoms_on_each_half": {"lower": 3, "upper": 0}, "outer_layers_of_each_relaxed_half_ending_at_its_face": {"lower": "14 W / 3 O / 13 Cu", "upper": "18 Cu / 18 Cu / 18 Cu"}, "work_functions_of_the_parted_faces_in_r²SCAN_eV": {"lower half": 4.39, "upper half": 4.85}}}, "other_low_forms": [{"r²SCAN_energy_over_the_given_form_J_m2": 0.007, "r²SCAN_specific_resistance_fOhm_m2": 1.75}, {"r²SCAN_energy_over_the_given_form_J_m2": 0.022, "atoms_added_to_the_lower_and_the_upper_lead's_perfect_face": [0, -1], "r²SCAN_specific_resistance_fOhm_m2": 1.73}], "with_copper_for_comparison": {"Cu(111) | about 3 O atoms per nm² | Cu(111)": {"specific_resistance_fOhm_m2": {"r²SCAN": 0.345, "PBEsol": 0.337, "LAK": 0.352}, "work_of_separation_J_m2": {"r²SCAN": 2.54, "PBEsol": 2.65, "RPBE": 1.66}}}, "bonds_and_charges_in_r²SCAN": {"O": {"its_atoms": {"O": {"atoms": 3, "mean_bader_charge_e": -1.18}}, "their_neighbours": {"O-O": {"shortest_A": 2.6}, "O-Cu": {"shortest_A": 1.96, "within_2.38_A": {"for_each_atom": 0.7, "mean_A": 1.96}}, "O-W": {"shortest_A": 1.97, "within_2.53_A": {"for_each_atom": 3.0, "mean_A": 2.07}}}, "the_leads'_atoms_that_it_touches_beyond_that_range": {"W": {"atoms": 6, "mean_bader_charge_e": 0.52}, "Cu": {"atoms": 2, "mean_bader_charge_e": 0.12}}}, "the leads' deeper relaxed planes": {"lower W": {"W": {"atoms": 28, "mean_bader_charge_e": 0.02}}, "upper Cu": {"Cu": {"atoms": 36, "mean_bader_charge_e": 0.0}}}, "net_bader_charge_e_per_nm2": {"O": -3.5}}, "notes": ["From the bottom up, the repeat's layers of atoms around the O are 14 W / 14 W / 3 O / 13 Cu / 18 Cu, with 2.2, 1.2, 0.9 and 2.0 Å between their mean heights. The plane there that the fewest bonds between the leads' atoms cross has 107% as many as in the lower crystal, counting a bond as fading from 2.82 to 3.15 Å."], "structure": {"about": "The relaxed slab. Its first 28 atoms and its next 36 are perfect crystal, which the lower and the upper lead continue.", "cell_A": [[8.8611, 0.0, 0.0], [-2.2153, 11.2348, 0.0], [0.0, 0.0, 33.0]], "atoms_A": [["W", 6.646, 4.815, 8.741], ["W", 0.0, 3.21, 8.741], ["W", 2.215, 1.605, 8.741], ["W", 4.431, 0.0, 8.741], ["W", 4.431, 9.63, 8.741], ["W", 6.646, 8.025, 8.741], ["W", 0.0, 6.42, 8.741], ["W", 2.215, 4.815, 8.741], ["W", 4.431, 3.21, 8.741], ["W", 6.646, 1.605, 8.741], ["W", 0.0, 0.0, 8.741], ["W", 0.0, 9.63, 8.741], ["W", 2.215, 8.025, 8.741], ["W", 4.431, 6.42, 8.741], ["W", 6.646, 3.21, 6.5], ["W", 0.0, 1.605, 6.5], ["W", 2.215, 0.0, 6.5], ["W", 2.215, 9.63, 6.5], ["W", 4.431, 8.025, 6.5], ["W", 6.646, 6.42, 6.5], ["W", 0.0, 4.815, 6.5], ["W", 2.215, 3.21, 6.5], ["W", 4.431, 1.605, 6.5], ["W", 6.646, 0.0, 6.5], ["W", 6.646, 9.63, 6.5], ["W", 0.0, 8.025, 6.5], ["W", 2.215, 6.42, 6.5], ["W", 4.431, 4.815, 6.5], ["Cu", 2.449, 8.911, 23.769], ["Cu", 4.664, 7.663, 23.769], ["Cu", 6.879, 6.414, 23.769], ["Cu", 0.233, 5.166, 23.769], ["Cu", 2.449, 3.918, 23.769], ["Cu", 4.664, 2.669, 23.769], ["Cu", 6.879, 1.421, 23.769], ["Cu", 0.233, 0.173, 23.769], ["Cu", 0.233, 10.159, 23.769], ["Cu", 0.233, 7.663, 23.769], ["Cu", 2.449, 6.414, 23.769], ["Cu", 4.664, 5.166, 23.769], ["Cu", 6.879, 3.918, 23.769], ["Cu", 0.233, 2.669, 23.769], ["Cu", 2.449, 1.421, 23.769], ["Cu", 4.664, 0.173, 23.769], ["Cu", 4.664, 10.159, 23.769], ["Cu", 6.879, 8.911, 23.769], ["Cu", 1.0, 8.911, 25.834], ["Cu", 3.215, 7.663, 25.834], ["Cu", 5.431, 6.414, 25.834], ["Cu", 7.646, 5.166, 25.834], ["Cu", 1.0, 3.918, 25.834], ["Cu", 3.215, 2.669, 25.834], ["Cu", 5.431, 1.421, 25.834], ["Cu", 7.646, 0.173, 25.834], ["Cu", -1.215, 10.159, 25.834], ["Cu", -1.215, 7.663, 25.834], ["Cu", 1.0, 6.414, 25.834], ["Cu", 3.215, 5.166, 25.834], ["Cu", 5.431, 3.918, 25.834], ["Cu", 7.646, 2.669, 25.834], ["Cu", 1.0, 1.421, 25.834], ["Cu", 3.215, 0.173, 25.834], ["Cu", 3.215, 10.159, 25.834], ["Cu", 5.431, 8.911, 25.834], ["W", 6.607, 9.678, 15.423], ["W", -0.105, 8.04, 15.494], ["W", 2.058, 6.414, 15.47], ["W", 4.513, 4.807, 15.449], ["W", 6.611, 3.15, 15.424], ["W", -0.006, 1.61, 15.421], ["W", 2.2, 0.017, 15.419], ["W", 2.198, 9.562, 15.518], ["W", 4.509, 8.022, 15.451], ["W", 6.685, 6.417, 15.428], ["W", -0.107, 4.794, 15.491], ["W", 2.198, 3.272, 15.517], ["W", 4.384, 1.593, 15.404], ["W", 4.387, 11.212, 15.406], ["W", 6.646, 8.026, 13.213], ["W", -0.008, 6.419, 13.231], ["W", 2.202, 4.809, 13.254], ["W", 4.416, 3.204, 13.218], ["W", 6.638, 1.599, 13.204], ["W", -0.007, 0.002, 13.205], ["W", -0.001, 9.629, 13.238], ["W", 2.202, 8.031, 13.252], ["W", 4.413, 6.418, 13.251], ["W", 6.647, 4.808, 13.212], ["W", -0.001, 3.206, 13.235], ["W", 2.203, 1.609, 13.218], ["W", 4.417, -0.007, 13.217], ["W", 4.415, 9.633, 13.217], ["W", 6.641, 6.418, 10.989], ["W", 0.004, 4.816, 10.988], ["W", 2.21, 3.209, 10.984], ["W", 4.43, 1.604, 10.983], ["W", 6.644, -0.005, 10.979], ["W", 6.649, 9.628, 10.982], ["W", 0.002, 8.023, 10.989], ["W", 2.216, 6.419, 10.993], ["W", 4.425, 4.811, 10.986], ["W", 6.648, 3.209, 10.982], ["W", -0.002, 1.605, 10.978], ["W", 2.215, 0.0, 10.983], ["W", 2.208, 9.628, 10.985], ["W", 4.427, 8.024, 10.985], ["Cu", 0.109, 9.855, 17.558], ["Cu", 1.36, 5.1, 17.787], ["Cu", 4.69, 9.94, 17.59], ["Cu", 6.76, 4.409, 17.614], ["Cu", 6.848, 1.495, 17.514], ["Cu", 2.385, 1.538, 17.515], ["Cu", 4.696, 2.885, 17.582], ["Cu", 0.203, 0.091, 17.52], ["Cu", 6.762, 8.425, 17.618], ["Cu", 0.108, 2.981, 17.566], ["Cu", 4.596, 0.07, 17.508], ["Cu", -0.636, 6.417, 17.631], ["Cu", 5.366, 8.873, 19.675], ["Cu", -1.226, 7.655, 19.72], ["Cu", 0.958, 6.42, 19.768], ["Cu", 3.164, 5.179, 19.643], ["Cu", 5.362, 3.96, 19.67], ["Cu", 7.525, 2.701, 19.604], ["Cu", 0.876, 1.431, 19.557], ["Cu", 3.089, 0.176, 19.547], ["Cu", 3.13, 10.15, 19.6], ["Cu", 3.165, 7.668, 19.641], ["Cu", 5.438, 6.419, 19.518], ["Cu", 7.633, 5.176, 19.718], ["Cu", 0.931, 3.886, 19.76], ["Cu", 3.128, 2.697, 19.601], ["Cu", 5.306, 1.433, 19.572], ["Cu", 7.525, 0.168, 19.58], ["Cu", -1.334, 10.13, 19.606], ["Cu", 0.932, 8.957, 19.757], ["Cu", 3.899, 8.93, 21.702], ["Cu", 6.118, 7.664, 21.713], ["Cu", -0.521, 6.417, 21.768], ["Cu", 1.703, 5.157, 21.753], ["Cu", 3.898, 3.914, 21.704], ["Cu", 6.107, 2.661, 21.703], ["Cu", 8.323, 1.419, 21.669], ["Cu", 1.678, 0.173, 21.665], ["Cu", 1.691, 10.198, 21.717], ["Cu", 1.704, 7.682, 21.751], ["Cu", 3.929, 6.422, 21.676], ["Cu", 6.115, 5.174, 21.711], ["Cu", -0.543, 3.899, 21.744], ["Cu", 1.69, 2.637, 21.718], ["Cu", 3.894, 1.424, 21.679], ["Cu", 6.11, 0.19, 21.681], ["Cu", 6.109, 10.177, 21.703], ["Cu", -0.542, 8.932, 21.744], ["O", 2.953, 7.934, 16.661], ["O", 5.067, 6.415, 16.625], ["Cu", 1.358, 7.737, 17.786], ["O", 2.958, 4.898, 16.663]]}, "run_times": ["r²SCAN relaxation of a bulk crystal, in our DFT code, 2 runs (1 atoms): 5 s each on 8 vCPUs (AMD EPYC).", "r²SCAN relaxation of the bulk crystals on their common plane lattice, in our DFT code (1 atoms): 42 s on 16 vCPUs (Intel Xeon 6975P-C).", "search for the stack's forms with the learned potentials PET-MAD-XS and PET-MAD, 4 runs (158 to 162 atoms): 3,927 to 7,579 s each on 16 vCPUs (AMD EPYC).", "r²SCAN relaxation of the stack, in our DFT code, 7 runs (157 to 162 atoms): 40 to 62 s each on one H100.", "r²SCAN single point of a strained bulk crystal, in our DFT code (1 atoms): 74 s on 16 vCPUs (Intel Xeon).", "r²SCAN relaxation of the stack, in our DFT code, 6 runs (156 to 163 atoms): 544 to 2,097 s each on 32 vCPUs (AMD EPYC, AMD EPYC 9755, Intel Xeon).", "r²SCAN single point, in our DFT code, 2 runs (86 to 158 atoms): 1,234 to 5,613 s each on 32 vCPUs (AMD EPYC, Intel Xeon).", "r²SCAN single point, in our DFT code, 2 runs (158 to 162 atoms): 125 to 139 s each on one H100.", "search for the weakest cut with the learned potentials PET-MAD-XS and PET-MAD, 4 runs (158 atoms): 255 to 559 s each on 16 vCPUs (AMD EPYC, Intel Xeon).", "r²SCAN relaxation of one of the parted halves, in our DFT code, 20 runs (72 to 86 atoms): 96 to 836 s each on 16 vCPUs (AMD EPYC, Intel Xeon).", "r²SCAN single point, in our DFT code, in which at least one calculation stopped for want of memory: 680 s on 16 vCPUs (Intel Xeon).", "PBEsol relaxation of a bulk crystal, in our DFT code (1 atoms): 5 s on 16 vCPUs (AMD EPYC).", "PBEsol relaxation of a bulk crystal, in our DFT code (1 atoms): 4 s on 8 vCPUs (AMD EPYC).", "PBEsol single point, in our DFT code, in which at least one calculation stopped for want of memory: 162 s on 16 vCPUs (AMD EPYC).", "PBEsol single point, in our DFT code (86 atoms): 38 s on one H100.", "RPBE relaxation of a bulk crystal, in our DFT code (1 atoms): 6 s on 16 vCPUs (AMD EPYC).", "RPBE relaxation of a bulk crystal, in our DFT code (1 atoms): 5 s on 8 vCPUs (AMD EPYC).", "RPBE single point, in our DFT code, in which at least one calculation stopped for want of memory: 624 s on 16 vCPUs (Intel Xeon).", "RPBE single point, in our DFT code, 2 runs (86 to 158 atoms): 41 to 98 s each on one H100.", "r²SCAN single point, in our DFT code (72 atoms): 1,886 s on 16 vCPUs (Intel Xeon).", "PBEsol single point, in our DFT code (72 atoms): 1,405 s on 16 vCPUs (Intel Xeon).", "RPBE single point, in our DFT code (72 atoms): 1,206 s on 16 vCPUs (Intel Xeon).", "PBEsol single point, in our DFT code (158 atoms): 1,276 s on 32 vCPUs (Intel Xeon).", "RPBE single point, in our DFT code, in which at least one calculation stopped for want of memory: 1,732 s on 32 vCPUs (AMD EPYC).", "r²SCAN transmission in our DFT code, 3 runs (318 to 322 atoms): 251 to 343 s each on one H100.", "PBEsol transmission in our DFT code (318 atoms): 239 s on one H100.", "LAK transmission in our DFT code (318 atoms): 374 s on one H100.", "transmission in our DFT code, with no result as it ran out of memory: 208 s on one H100.", "PBEsol+SOC transmission in our DFT code, in which at least one calculation stopped for want of memory: 5 s on 32 vCPUs (Intel Xeon).", "PBEsol+SOC transmission in our DFT code (318 atoms): 2,260 s on one H100."]}